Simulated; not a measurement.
{"formula": "SrCuVO4(OH)", "space_group": "P2_12_12_1", "property": "refractive index and optical absorption", "method": {"name": "r²SCAN by independent particles, moved to HSE06's gap, without excitons, local fields, phonons or spin–orbit coupling", "program": "dft", "known_error": "We have no test on magnets, and in our tests on 54 other crystals with direct gaps over 1.2 eV, it missed the refractive index measured below the gap by 3% on average."}, "notes": ["The onsets share the error of HSE06's gap. In our tests on nine magnetic oxides of copper, HSE06's gap was always wider than the measured one, by 1.4 eV on average.", "The remaining notes are on the crystal's structure and ground state.", "r²SCAN can choose the wrong magnetic order, or give one to a crystal that really has none."], "caution": "Some of these results are doubtful; see the notes after them.", "values": {"refractive_index_at_long_wavelengths": 1.9, "electronic_permittivity": 3.63, "refractive_index_at_589_nm": 1.94, "refractive_index_at_589_nm_by_polarisation": {"along a": 1.98, "along b": 1.92, "along c": 1.92}, "birefringence_at_long_wavelengths": 0.056, "birefringence_at_589_nm": 0.063, "abbe_number": 33, "onset_of_direct_absorption_at_1_per_μm_eV": 4.2, "onset_above_band_gap_eV": 0.22, "onset_of_direct_absorption_at_10_per_μm_eV": 4.38, "direct_absorption_at_589_nm_per_μm": 0, "efficiency_of_an_ideal_solar_cell_0.5_μm_thick_by_direct_absorption_percent": 0.0}, "structure": {"cell": {"a": 5.869, "b": 7.535, "c": 9.684}, "sites": [["Sr", "4a", 0.0231, 0.1352, 0.1739], ["Cu", "4a", 0.2503, 0.2536, 0.499], ["V", "4a", 0.0112, 0.6092, 0.6676], ["O", "4a", 0.0028, 0.1084, 0.4396], ["O", "4a", 0.0033, 0.9256, 0.9487], ["O", "4a", 0.0581, 0.7872, 0.5643], ["O", "4a", 0.2351, 0.1328, 0.7426], ["O", "4a", 0.2384, 0.604, 0.7757], ["H", "4a", 0.0119, 0.995, 0.4895]], "relaxed_in": "r²SCAN", "starting_structure": "a calculated one from the Materials Project"}, "ground_state": {"method": "r²SCAN", "program": "dft", "energy_above_hull_meV_per_atom": 0, "magnetic_order": "antiferromagnetic"}, "notes_on_the_results": {"notes": ["Every transition is moved up by 2.54 eV, which makes the least direct gap 3.98 eV, as in HSE06. That is also its band gap.", "The transition across r²SCAN's least direct gap is forbidden or nearly so: its Kane energy 2|p|²/m is under 0.01 eV. The first transition at that point whose mean Kane energy is 1 eV or more lies 2.97 eV higher.", "The polarisations' onsets lie close together: their spread, from where one reaches 1 per μm to where all do, is 0.01 eV.", "Up to 11 eV, the mean ε₂, smoothed by 0.1 eV, has 5 peaks, of which the lowest in energy and the most prominent are 1.3 at 4.5 eV, 2.4 at 6.0 eV, 4.3 at 7.3 eV and 4.4 at 9.7 eV.", "The shift exceeds the gap that it corrects, so the strength of the absorption near the edge is uncertain. Where that absorption is strong, the index is uncertain too, even at long wavelengths. In a magnet one shift for all transitions is crude, and those within an ion's own shell, which colour many such crystals, are missing. Its magnetic order, with its orbitals, has less symmetry than the given structure, and so adds to any difference between polarisations. Domains, or warmth, would average that part out.", "The order of its spins splits polarisations that the given structure makes alike, so the spread of the onsets is unsure, and the birefringence may owe something to that order.", "The remaining notes are on the crystal's structure and ground state.", "Without a U, the gap in r²SCAN of a compound with moments on an open d shell can be several times too narrow."]}, "run_times": {"this_property": ["HSE06 single point (72 atoms, 8 k-points, spin-polarised): 95 s on 32 vCPUs (AMD EPYC).", "r²SCAN single point with independent-particle optics (72 atoms, 64 k-points, 565 bands, k·p interpolation between the k-points, spin-polarised): 11 min on 16 vCPUs (AMD EPYC).", "r²SCAN single point with independent-particle optics (72 atoms, 64 k-points, 1 k-point for the optics, 169 empty bands, spin-polarised): 8.3 min on 16 vCPUs (AMD EPYC).", "Together these used 5.9 vCPU-hours."]}}